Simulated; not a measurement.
{"formula": "LaIr3Ga2", "space_group": "P6/mmm", "property": "relaxed structure and formation energy", "method": {"name": "r²SCAN", "program": "our DFT code", "known_error": "On alloys and other crystals with few anions or none in our tests, it missed measured formation enthalpies by 0.05 eV per atom and volumes by 1.5% on average. Its competing phases and elements may have used one too. Put on one zero, their energies agreed within 0.13 meV per atom in nine of ten, but about one magnetic run in fifty ended in another state."}, "notes": ["A learned potential took the relaxation's first steps, and DFT finished it. No distortion of lower symmetry was looked for, except any that an order of spins or orbitals brings, so the crystal may be unstable against one.", "The values with spin–orbit coupling rest on a further run, with no atom moved. All the others leave it out. In our tests on six compounds, our DFT code and VASP differed by 0.01 eV per atom on average in the coupling's effect on the formation energy.", "The hull is built from a list of measured and predicted phases of these elements, in the same method. Most of those were relaxed by a learned potential and then loosely by DFT, which in a few left the potential's cell as it was.", "In our tests the cohesive energies of 22 transition metals missed by 0.4 eV per atom on average, and a compound carries its elements' errors in proportion.", "The states at the Fermi level are averaged over about 0.1 eV.", "The formation energy is relative to double hcp La, fcc Ir and α-Ga.", "Our list of phases has no other structure of this formula, so none was compared."], "values": {"formation_energy_eV_per_atom": -0.749, "energy_above_hull_meV_per_atom": 0, "cohesive_energy_eV_per_atom": 5.91, "band_gap_eV": 0.0, "states_at_fermi_level_per_eV_per_atom": 0.56, "unenhanced_sommerfeld_coefficient_mJ_per_K2_per_mol_of_atoms": 1.32, "density_g_per_cm3": 13.4, "volume_Å3_per_atom": 17.66, "magnetic_order": "none", "formation_energy_with_spin_orbit_eV_per_atom": -0.737, "band_gap_with_spin_orbit_eV": 0.0, "states_at_fermi_level_with_spin_orbit_per_eV_per_atom": 0.55, "dimensions_of_bonding": 3, "is_polar": false, "nearest_neighbours_Å": {"Ir–Ga": 2.52, "La–Ga": 3.25}, "neighbours": {"La": "6 Ga at 3.25 Å, 12 Ir at 3.41 Å and 2 La at 3.86 Å", "Ir": "4 Ga at 2.52 Å, 4 Ir at 2.81 Å and 4 La at 3.41 Å", "Ga": "6 Ir at 2.52 Å, 3 Ga at 3.25 Å and 3 La at 3.25 Å"}, "lowest_mixture_of_other_formulas": [{"formula": "La2Ir5Ga2", "space_group": "R-3m", "share_of_atoms": 0.682, "formation_energy_eV_per_atom": -0.763, "structure_is_by_analogy": true}, {"formula": "Ir3Ga5", "space_group": "P-4n2", "share_of_atoms": 0.242, "formation_energy_eV_per_atom": -0.517, "structure_is_from": "the Materials Project"}, {"formula": "LaIr2Ga2", "space_group": "P4/nmm", "share_of_atoms": 0.076, "formation_energy_eV_per_atom": -0.823, "structure_is_from": "OQMD"}], "energy_above_that_mixture_meV_per_atom": -41}, "structure": {"cell": {"a": 5.628, "c": 3.863}, "sites": [["La", "1a", 0, 0, 0], ["Ir", "3g", 0.5, 0, 0.5], ["Ga", "2c", "1/3", "2/3", 0]], "relaxed_in": "r²SCAN", "before_relaxation": {"source": "a calculated one, made by putting other elements into a structure from the Materials Project or the Crystallography Open Database and relaxing it with the learned potential PET-OMat", "space_group": "P6/mmm", "cell": {"a": 5.653, "c": 3.901}, "sites": [["La", "1a", 0, 0, 0], ["Ir", "3g", 0.5, 0, 0.5], ["Ga", "2c", "1/3", "2/3", 0]]}}, "notes_on_the_results": {"notes": ["The relaxed crystal is itself among the listed phases, one built by analogy with a form of LaRh₃Ga₂.", "No lower state came from starting with parallel spins."]}, "run_times": {"relaxation_and_ground_state": ["The learned potential PET-MAD, first guess at the structure, which DFT may not use (6 atoms): 22 s on 4 vCPUs (AMD EPYC).", "Our DFT code, r²SCAN single point, 5 runs (6 atoms): from 4 s (441 k-points, light settings) to 9 s (441 k-points, spin-polarised, light settings) on 4 vCPUs, summing to 34 s.", "Our DFT code, r²SCAN relaxation, 2 runs (6 atoms, 5 steps): 12 s (490 k-points) and 30 s (1,053 k-points) on 4 vCPUs (Intel Xeon).", "Our DFT code, r²SCAN single point with band energies (6 atoms, 490 k-points, bands at 185 k-points): 9 s on 4 vCPUs (Intel Xeon 6975P-C).", "Our DFT code, r²SCAN single point with density of states (6 atoms, 200 k-points, 1,600-point k-mesh for the density of states): 8 s on 4 vCPUs (Intel Xeon 6975P-C).", "Our DFT code, r²SCAN+SOC single point with density of states (6 atoms, 200 k-points, 1,600-point k-mesh for the density of states): 18 s on 4 vCPUs (AMD EPYC 9R45).", "Together these used 8.9 vCPU-minutes."]}}